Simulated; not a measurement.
{"formula": "Mn2RuTe6", "space_group": "P-31m", "property": "magnetocrystalline anisotropy and orbital moments", "method": {"name": "r²SCAN with spin–orbit coupling, in the projected form, by second variation, summed by tetrahedra", "program": "dft", "known_error": "On 20 ferromagnetic metals in our tests, given their measured structures and orders, it had the measured easy direction for 16 and the anisotropy constant within a factor of two for 10, but another order can reverse its sign. r²SCAN has no unique form for spins that can tilt. On 60 random magnets with small cells, in the DFT code but with smearing, older PAW data and coarser k-meshes, the spin–orbit part in its multicollinear form, which we trust less, differed from the projected form's by a median of 21%, and had the other sign for 6. In the projected form, second variation came within 10% of self-consistent runs for 56 of the 58 of those that had both."}, "notes": ["These values belong to the calculated collinear order, which may well not be the real one, and another order would have others.", "The anisotropy is for 0 K, and includes the dipolar energy. We haven't tested the orbital moments against measurements.", "The remaining notes are on the crystal's structure and ground state.", "r²SCAN+rVV10 can give a metal moments that are too large, or that the real one lacks, and can choose the wrong order."], "caution": "The crystal's structure or ground state is in some doubt; see the notes after the results.", "structure": {"cell": {"a": 6.773, "c": 5.783}, "sites": [["Mn", "2c", "1/3", "2/3", 0], ["Ru", "1a", 0, 0, 0], ["Te", "6k", 0.3274, 0, 0.2529]], "relaxed_in": "r²SCAN+rVV10", "starting_structure": "a calculated one from the Alexandria database"}, "values": {"anisotropy_constant_MJ_per_m3": -4.2, "anisotropy_energy_meV_per_magnetic_atom": -3.0, "easy_plane_at_right_angles_to": "c", "direction_is_clear_of_the_k_point_error": true, "orbital_moments_μB": {"spins along c": {"Mn": 0.059, "Ru": 0.087, "Te": 0.025}, "spins along [1 −1 0]": {"Mn": 0.052, "Ru": 0.051, "Te": 0.026}}}, "ground_state": {"method": "r²SCAN+rVV10", "program": "dft", "energy_above_hull_meV_per_atom": 102, "magnetic_order": "antiferromagnetic", "kind_of_order_is_decided_in_this_method": false}, "notes_on_the_results": {"notes": ["In the calculated order, spins are parallel out to 3.91 Å, and opposed in all of the Mn–Mn pairs at 5.78 Å and in none at 6.77 Å. The real crystal's pattern can be another.", "Spin–orbit coupling is added to the collinear state by second variation. In r²SCAN the spin moments within atomic spheres are Mn ±3.62, Ru ±0.38, Te ±0.14 μB. The magnetic atoms are taken to be those of Mn.", "The spins lie in the plane at right angles to c. Along c they cost 3.01 meV per magnetic atom more, so K = −4.20 MJ/m³, to within about 0.50 from the k-points and how they are summed.", "In meV per magnetic atom, the energy along [1 −1 0] less that along c is made of −2.25 from spin–orbit coupling in second variation with smearing, −0.71 from removing the smearing and −0.04 from the dipolar fields between the atoms (without a sample's shape). Half the change in each element's spin–orbit energy is Mn +0.01, Ru +0.08, Te −0.47. That splits what two elements cause together equally between them, and would add up to the first part if second order were exact. Here the shares add up to −0.38, which is far from it, so they are at best a rough guide to which element causes the anisotropy.", "Orbital moments are means over a site's atoms, projected on orthogonalised (Löwdin) atomic orbitals, in second variation, and positive where parallel to the atom's spin.", "The dipolar part is summed over the spin density of the run without spin–orbit coupling. It leaves out each atom's field on itself, taking an atom to be all the points that lie nearest to it.", "In its projected form, r²SCAN sees the spin density only along the direction that is being tested, so a tilt of the spins away from that direction has no exchange field.", "By the DFT code's own check, second variation's spin–orbit part may be off even in sign, through terms of higher order in the coupling or too coarse a k-mesh.", "The finest k-mesh has 3,888 points. The directions' energies are summed on it by tetrahedra, which have no smearing but converge more slowly with the k-mesh. The density, the spin and orbital moments and the elements' shares have a Gaussian smearing of 0.1 eV. The PAW data and the cutoff, of 528 eV, are the defaults of the DFT code.", "The remaining notes are on the crystal's structure and ground state.", "The magnetic order is undecided, since the lowest states are too close to rank with confidence.", "Against the structure on which the magnetic orders were first compared, the lowest one's relaxation strains the crystal by up to 2.3%."]}, "run_times": {"this_property": ["r²SCAN single point (18 atoms, 144 k-points, spin-polarised): 21 s on 8 vCPUs (Intel Xeon).", "NumPy and SciPy, dipolar sum over the spin density: 8 s on 8 vCPUs (Intel Xeon).", "r²SCAN single point with force-theorem magnetic anisotropy, continued from the converged state, 2 runs (18 atoms, 144 k-points, spin-polarised): 4.9 min (1,152-point k-mesh for the non-self-consistent bands) and 11 min (3,888-point k-mesh for the non-self-consistent bands) on 8 vCPUs (Intel Xeon).", "Together these used 2.2 vCPU-hours."]}}